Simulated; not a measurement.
{"formula": "NaClF4", "space_group": "I-4m2", "property": "effective masses", "method": {"name": "r²SCAN without spin–orbit coupling or phonons, as the bare bands' conductivity masses, averaged over each edge's carriers at 300 K", "program": "The DFT code and BoltzTraP2 26.3.1", "known_error": "We have no test on bands as narrow as its holes', whose masses depend strongly on the functional, and whose real carriers often hop as small polarons, while in our tests the electrons' masses of 12 semiconductors were 8% off HSE06's."}, "notes": ["A carrier's mass is the harmonic mean over directions.", "The distance to the next band is the least at one k-point, among the states within 0.1 eV of the edge.", "Coordinates of k are in the reciprocal axes of the conventional cell.", "The remaining notes are on the crystal's structure and ground state.", "The gap of a halide in r²SCAN is typically 25 to 35% too narrow, by our tests."], "caution": "The crystal's structure or ground state is in some doubt; see the notes after the results.", "values": {"electron_mass_mₑ": 2.1, "electron_masses_by_direction_mₑ": {"in the ab plane": 1.5, "along c": 6.7}, "electron_density_of_states_mass_mₑ": 5.9, "effective_density_of_conduction_states_at_300_K_per_cm3": 3.6e+20, "conduction_bottom_at": "near k = (0.6, 0, 0)", "distance_to_the_next_conduction_band_eV": 0.14, "hole_mass_mₑ": 25, "hole_masses_by_direction_mₑ": {"in the ab plane": 22, "along c": 32}, "hole_density_of_states_mass_mₑ": 24, "effective_density_of_valence_states_at_300_K_per_cm3": 3e+21, "valence_top_at": "zone-boundary point k = (0.5, 0.5, 0)", "distance_to_the_next_valence_band_eV": 0.61}, "structure": {"cell": {"a": 5.604, "c": 5.701}, "sites": [["Na", "2a", 0, 0, 0], ["Cl", "2c", 0, 0.5, 0.25], ["F", "8h", 0.229, 0.729, 0.25]], "relaxed_in": "r²SCAN", "starting_structure": "a calculated one from the Alexandria database"}, "ground_state": {"method": "r²SCAN", "program": "dft", "energy_above_hull_meV_per_atom": 45, "magnetic_order": "none"}, "notes_on_the_results": {"notes": ["The remaining notes are on the crystal's structure and ground state.", "The crystal lies 45 meV per atom above another structure of this formula, one built by analogy with a form of NaBrF₄, in space group I4/mcm."]}, "run_times": {"this_property": ["r²SCAN single point with band energies, 5 runs (6 atoms, 5×5×5 k-mesh): from 6 s (bands at 66 k-points) to 27 s (bands at 320 k-points) on 4 vCPUs (Intel Xeon), summing to 94 s.", "BoltzTraP2, band interpolation and Boltzmann transport (6 atoms, 3 bands, 564 irreducible k-points): 9 s on 4 vCPUs (AMD EPYC).", "Together these used 6.9 vCPU-minutes."]}}